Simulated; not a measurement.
{"property": "binding of a point defect to a dislocation", "host": "GaP", "host_structure": "zinc-blende", "dislocation": "90° Shockley partial", "burgers_vector": "1/6⟨112⟩, 2.23 Å long", "line": "⟨110⟩", "glide_plane": "{111}", "core": "Ga core", "form": "glide set, with the double-period reconstruction", "defect": "Al in place of Ga", "series": ["Substitutes for Ga, and its vacancy, at the 90° Shockley partial (Ga core; double period) in GaP, by defect", "Al in place of Ga at the dislocations of GaP, by dislocation"], "definition": "The defect's energy in the perfect crystal less that at its best place found at the core, each over the same cell without it, so that a positive value means attraction. The defect is defined by the atoms added and removed, and may take any shape. The main value has the Fermi level at the middle of each method's own gap, and on each side the charge that HSE06 makes stable there, among those found. The cores' own bands keep their filling.", "cell": "A periodic cell of 576 atoms, 15.4 Å long along the line, has two straight dislocations of opposite sign, joined by a ribbon of intrinsic stacking fault. Each lies 19 Å from the nearest other, and the cell was strained to cancel its mean stress, except along the line. The two cores are chemically unlike, and can carry opposite charges, which shifts each one's electrostatic potential. One dislocation takes the defect.", "method": "Plane-wave PAW DFT in our DFT code, at 0 K, with no vibrations or spin–orbit coupling. Every run has a cutoff of 330 eV (the middle of its fade, and below the program's default for many elements) and Gaussian smearing of 0.01 eV. r²SCAN relaxed the structures, at its own lattice. The values in HSE06 and a dielectric-dependent r²SCAN hybrid (10.7% exact exchange, which is 1/ε∞ in r²SCAN) are single points on those. Each supercell's energy follows our DFT code's search for lower electronic states, magnetic ones included. The reference is a perfect supercell of 576 atoms with the same length along the line. Forces are under 0.02 eV/Å, at the k-point (¼, ¼, ¼). Charged cells have Kumagai and Oba's correction, with r²SCAN's static permittivity (a mean of 11.4), and the two cells are aligned by the potential at the atoms farthest from the cores. A charge counts only where our own test finds its carriers bound to the defect, and not spread through the cell or along a core. A carrier that only a hybrid's own relaxation would trap is missed.", "search": "At the core the learned potential PET-MAD made 64 relaxations, from unlike sites and from random leaps. At each charge of the main search another learned potential relaxed 44 starts. DFT relaxed 28 structures: the lowest of those and some sites picked for their strain or bonding, and at other charges its own lowest and some with a bond opened. The perfect crystal was searched likewise, with 3 in DFT.", "known_errors": "This kind of calculation missed its small check against measurements. In Si, r²SCAN binds neutral O 44% and neutral B 90% more strongly than measured, and neutral Au 53% more weakly, though measurements average over sites. A weaker check of sites, mostly against images of nitride alloys, passed with 9 of 10: in eight cases in GaN, AlN and diamond (four from one experiment) r²SCAN puts the solute on the observed side of the core, as its size alone would, and in GaN it picks the dislocation that gathers more Al, but not the one that gathers more Mg. Binding energies in other hosts, and the charge levels, are unchecked. In 15 repeats, a cell with 1.8 times the atoms changed r²SCAN's binding by 0.025 eV (3%) on average, and by up to 0.08 eV (20%) for a charged dopant in GaAs. In 5, a longer line changed it by 0.016 eV (1%) on average. In 29 random cases, two searches from different seeds, one twice as wide and neither with exchanges of atoms, gave main values within 0.05 eV in 25. For a vacancy and an interstitial in SiC they differed by 0.6 and 0.7 eV (19 and 66%). In 6 cases the energy at some charge differed by over 0.1 eV, so the other charges and the levels are less sure. On 67 bindings in 14 semiconductors, r²SCAN in VASP differed by 0.024 eV (2%) on average, and at most by 0.18 eV (43%), for Cu in InP. That leaves out five in which VASP ended in another spin state, and those in which it gave no value. In 58 tests of r²SCAN, PBEsol and RPBE on small cells, these settings gave forces within 0.5% of those at 600 eV with the default cores.", "charge": {"at_the_core": 0, "in_the_perfect_crystal": 0}, "binding_energy_eV": {"r²SCAN": 0.05, "HSE06": 0.04, "dielectric-dependent r²SCAN hybrid": 0.05}, "by_charge": {"+3": {"r²SCAN at the core": "4 P at 2.37–2.42 Å, 1.0 μB, but not stable while the clean core is neutral, so the core itself may hold these carriers", "r²SCAN in the perfect crystal": "not calculated"}, "+2": {"r²SCAN at the core": "4 P at 2.37–2.43 Å, 0.0 μB, but not stable while the clean core is neutral, so the core itself may hold these carriers", "r²SCAN in the perfect crystal": "leaves holes in a band"}, "+1": {"r²SCAN at the core": "4 P at 2.38–2.45 Å, 1.0 μB, but not stable while the clean core is neutral, so the core itself may hold these carriers", "r²SCAN in the perfect crystal": "not calculated"}, "0": {"r²SCAN at the core": "4 P at 2.38–2.45 Å, 0.0 μB", "r²SCAN in the perfect crystal": "4 P at 2.36 Å, 0.0 μB", "binding_eV": {"r²SCAN": 0.05, "HSE06": 0.04}}, "−2": {"r²SCAN at the core": "changes the other dislocation's bonds, probably by passing carriers to it", "r²SCAN in the perfect crystal": "leaves electrons in a band"}}, "charge_levels": {"about": "Transitions between the charges that count, in eV above the perfect crystal's valence edge, so with no shallow, hydrogen-like ones. HSE06 has only the charges that r²SCAN makes stable, or nearly so, in or near its gap, at the core or in the crystal. The core's are given only within the window in which the clean core stays neutral, as judged by the clean array's bands and by opening a bond to trap two carriers.", "r²SCAN": {"crystal's_gap": 1.85, "in_the_perfect_crystal": "none found", "window": [0.45, 1.27], "at_the_core": "none found", "binding_eV_with_the_Fermi_level_at_the_window's_ends": [0.09, 0.05]}, "HSE06": {"crystal's_gap": 2.23, "in_the_perfect_crystal": "none found", "window": [0.75, 1.72], "at_the_core": "none found", "binding_eV_with_the_Fermi_level_at_the_window's_ends": [0.08, 0.04]}}, "by_place": {"about": "r²SCAN's binding at each unlike place that it relaxed, with the charge 0 there and in the perfect crystal.", "columns": ["x from the core's middle (Å)", "y", "the clean site's volume (% over the crystal's)", "nearest atoms", "binding (eV)"], "rows": [[-0.2, -2.5, 7.1, "4 P at 2.38–2.45 Å", 0.05], [0.1, -2.5, 5.9, "4 P at 2.36–2.50 Å", 0.03], [-3.6, -2.5, 3.5, "4 P at 2.37–2.42 Å", 0.03], [8.8, -8.9, 0.0, "4 P at 2.36–2.37 Å", 0.0, "between the dislocations"], [2.1, 3.8, -5.1, "4 P at 2.32–2.36 Å", -0.02], [-0.6, 0.7, 1.6, "3 P + 1 Ga at 2.33–2.50 Å", -0.23]]}, "structures_in_r²SCAN": {"about": "Of the main states. Atoms are given in Å from the guest, with z along the line, and at the core y normal to {111}. The crystal's nearest neighbours are 2.36 Å apart. A Löwdin charge depends on its basis, and suits only a comparison of the two places.", "clean_core": {"period_ang": 7.71, "in_7.71_ang_of_line": {"rings_of_3_4_5_or_7_atoms": {"5": 4, "7": 8}, "atoms_without_their_four_usual_neighbours": {"Ga bonded to 1 Ga and 3 P": 4}}, "shortest_and_longest_bonds_ang": {"Ga–P": [2.31, 2.51], "Ga–Ga": [2.46, 2.46]}, "least_and_greatest_bond_angle_deg": [93, 137]}, "at_the_core": {"ang_from_the_core's_middle": 2.5, "side": "away from the extra half-plane (stretched)", "clean_site's_Voronoi_volume_percent_over_the_crystal's": 7.1, "clean_site's_neighbours": {"P": 4}, "nearest_atoms": "4 P at 2.38–2.45 Å", "ang_off_its_site": 0.01, "host_atoms_that_moved_over_0.3_bonds": 0, "Lowdin_charge_e": 0.43, "moment_added_to_the_cell_muB": 0.0, "atoms": ["Al 0.00 0.00 0.00", "P -0.63 2.28 -0.25", "P -2.23 -0.85 0.11", "P 1.36 -0.76 -1.84", "P 1.37 -0.77 1.88", "Ga 0.75 3.24 1.38", "Ga -3.39 -0.04 -1.83", "Ga -2.14 -3.21 0.11", "Ga 0.35 0.02 -3.85", "Ga 1.30 -3.15 -1.84", "Ga 0.35 0.02 3.86", "Ga 1.31 -3.15 1.97", "Ga -3.35 -0.02 2.07", "Ga -0.46 3.24 -2.46", "Ga 3.68 -0.02 -1.80", "Ga -2.82 3.06 0.14", "Ga 3.72 -0.04 2.00"]}, "in_the_perfect_crystal": {"nearest_atoms": "4 P at 2.36 Å", "ang_off_its_site": 0.0, "host_atoms_that_moved_over_0.3_bonds": 0, "Lowdin_charge_e": 0.41, "moment_added_to_the_cell_muB": 0.0, "relaxation_volume_from_the_cell's_pressure_ang3": 0.7, "atoms": ["Al 0.00 0.00 0.00", "P 1.11 -0.79 -1.93", "P 0.00 2.36 0.00", "P -2.23 -0.79 0.00", "P 1.11 -0.79 1.93", "Ga 0.00 0.00 -3.86", "Ga 3.34 0.00 -1.93", "Ga 3.34 0.00 1.93", "Ga 0.00 0.00 3.86", "Ga 1.11 -3.15 -1.93", "Ga 1.11 -3.15 1.93", "Ga 2.23 3.15 0.00", "Ga -3.34 0.00 -1.93", "Ga -2.23 -3.15 0.00", "Ga -3.34 0.00 1.93", "Ga -1.11 3.15 -1.93", "Ga -1.11 3.15 1.93"]}}, "run_times": ["r²SCAN relaxation of the host alone in the dipole's cell, with a search for lower electronic states, in our DFT code (576 atoms): 44 s on one H200.", "a search of a defect's sites and shapes, with the learned potential PET-MAD, 2 runs (576 atoms): 191 to 308 s each on 16 vCPUs (AMD EPYC 9755, Intel Xeon).", "r²SCAN relaxation of the defect in the dipole's cell, with a search for lower electronic states, in our DFT code, 28 runs (576 atoms): 43 to 147 s each on one H100.", "relaxations with a learned potential, and not DFT, 8 runs (576 atoms): 4 to 10 s each on one shared H100.", "r²SCAN relaxation of the host after the guest has left, in the dipole's cell, with a search for lower electronic states, in our DFT code, 2 runs (576 atoms): 65 to 66 s each on one H100.", "HSE06 single point of the defect in the dipole's cell, with a search for lower electronic states, in our DFT code, 4 runs (576 atoms): 88 to 98 s each on one H100.", "HSE06 single point of the host alone in the dipole's cell, with a search for lower electronic states, in our DFT code (576 atoms): 79 s on one H200.", "r²SCAN relaxation of carriers that the clean core traps, in the dipole's cell, with a search for lower electronic states, in our DFT code, 2 runs (576 atoms): 54 to 75 s each on one H200.", "HSE06 single point of carriers that the clean core traps, in the dipole's cell, with a search for lower electronic states, in our DFT code (576 atoms): 81 s on one H200.", "dielectric-dependent r²SCAN hybrid single point of the defect in the dipole's cell, with a search for lower electronic states, in our DFT code (576 atoms): 117 s on one H100.", "dielectric-dependent r²SCAN hybrid single point of the host alone in the dipole's cell, with a search for lower electronic states, in our DFT code (576 atoms): 105 s on one H200.", "r²SCAN relaxation of the host alone in the perfect supercell, with a search for lower electronic states, in our DFT code (576 atoms): 35 s on one H200.", "r²SCAN relaxation of the defect in the perfect supercell, with a search for lower electronic states, in our DFT code, 3 runs (576 atoms): 40 to 53 s each on one H100.", "HSE06 single point of the defect in the perfect supercell, with a search for lower electronic states, in our DFT code (576 atoms): 91 s on one H100.", "HSE06 single point of the host alone in the perfect supercell, with a search for lower electronic states, in our DFT code (576 atoms): 79 s on one H200.", "dielectric-dependent r²SCAN hybrid single point of the defect in the perfect supercell, with a search for lower electronic states, in our DFT code (576 atoms): 123 s on one H100.", "dielectric-dependent r²SCAN hybrid single point of the host alone in the perfect supercell, with a search for lower electronic states, in our DFT code (576 atoms): 112 s on one H200."]}